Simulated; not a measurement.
{"what": "The passage of one Y atom through monolayer 1H-MoS₂ with two neighbouring S vacancies in the upper face.", "series": ["Metals through monolayer 1H-MoS₂ with two neighbouring S vacancies in the upper face (the metal changes)", "Y through openings in monolayer 1H-MoS₂ (the opening changes)"], "method": "Plane-wave PAW DFT in our DFT code, with a smooth cutoff about 450 eV, Gaussian smearing of 0.01 eV, a dipole correction and a search for lower electronic states at each minimum and top. Structures, and every value that names no other method, are from r²SCAN+rVV10 on Γ alone, at its own lattice constant. The values of HSE06+rVV10, rev-vdW-DF2, RPBE are single points at those structures, and not their own minima or saddles. HSE06's rVV10 has our DFT code's own fitted damping. RPBE has no dispersion. Each value under energies includes the change that r²SCAN+rVV10 gave on a Γ-centred 3×3 k-mesh. The periodic cell is neutral, with one guest, and the sheet free-standing, with no substrate, metal film or field. Energies are static, with no zero-point or thermal terms, and with collinear spin and no spin–orbit coupling.", "search": "The learned potential PET-MAD-S 1.6 proposed the structures: it dropped the atom on up to ten spots of each face (or of one, where they're alike) and put it at 16 random places in the sheet, all within 2.3 Å of the defect's middle, and relaxed 14 ways through, of which 2 had their minima relaxed in DFT. The minima and tops given here were then relaxed in r²SCAN+rVV10, with every atom free and the cell fixed, the tops by a climbing elastic band. The atom was also dropped into the widest channel in r²SCAN+rVV10 itself. The path is the lowest over all those hops, which may be joined through copies by symmetry. Hops that looked far lower than the highest weren't climbed. No path was tried on which the atom stays behind in place of one of the sheet's, so a lower route may exist.", "lab_check": "The barriers are unchecked, as we found no measured one for a metal's passage through a known opening. Against related measurements, mostly on supported sheets or bulk crystals, r²SCAN+rVV10 missed two of our marks. Taking a top under the free atom's energy plus 0.3 eV as passable, it gave 4 of 5 reported outcomes (3 of them inferred with DFT's help), but not the only one that was blocked, Au at bilayer silica. For K on graphene it gave a binding 46% (0.46 eV) stronger, and a height just over 7% lower, than those on graphite, against marks of 25% and 7%. It met our marks on 6 bond lengths in graphene's holes (1.2% off on average; 4 are EXAFS fits of N-doped carbon powders) and on adatoms' sites and magnetism (5 of 6 right, but not Co's site).", "known_errors": "The search can miss a lower path or minimum. A second one, with other random starts and twice the effort, moved 5 of 58 random cases' barriers by over 0.1 eV: one down by 0.4 eV (53%), and four up by 8 to 14%. Another learned potential led DFT to a barrier over 0.1 eV lower in 2 of 27 (by 4 to 5%), and to such a deeper minimum in 1 of 28 (by 7% of its binding). Cells about twice as large moved 10 barriers by 0.05 eV on average (1.5% of their mean, but 45% of the smallest), and their binding energies by up to 7%, though the cases that depend most on the k-mesh weren't among them. In 4 cases VASP, on the same structures, differed by up to 0.02 eV in the barrier (at most 8%) and up to 0.13 eV in the binding energy (29% of that one).", "definitions": "A minimum counts if the guest has pulled none of the sheet's atoms from its place and lies within 3.1 Å of the defect's axis, or else only where no other was found. A landing is the lowest such one that an atom dropped from that side relaxed into, which can lie within the sheet, or at which the proposed paths stopped at over 2.1 Å from the middle on that side, if the way from there has the same top. A barrier is the path's top over that landing, so it leaves out the energy to get away again afterwards. The binding energy is the free atom's and the empty sheet's, less that of the deepest minimum that counts, which needn't lie on the path. A height is over the sheet's middle plane, as that lies about the atom. The solid metal is hcp Y.", "doubts": ["Some of these results are doubtful; see the notes after them."], "empty_sheet": {"cell": "Mo27S52", "unstrained_lattice_constant_A": 3.172, "faces_are_alike": false, "widest_straight_channel_radius_to_the_nuclei_A": 1.65, "cell_moment_muB": {"r²SCAN+rVV10": 0.0, "HSE06+rVV10": 0.0, "rev-vdW-DF2": 0.0, "RPBE": 0.0}, "highest_filled_and_lowest_empty_level_from_the_upper_vacuum_eV": {"r²SCAN+rVV10": [-6.02, -4.98], "HSE06+rVV10": [-6.29, -4.82]}, "about": "This is the lowest form that was found from starts near the plain cut. One whose atoms have hopped to other sites could be lower.", "largest_move_as_the_opening_relaxed_A": 0.29}, "free_atom_moment_muB": {"r²SCAN+rVV10": 1.0, "HSE06+rVV10": 1.0, "rev-vdW-DF2": 1.0, "RPBE": 1.0}, "energies": {"barrier_from_above_eV": {"r²SCAN+rVV10": 5.02, "HSE06+rVV10": 4.81, "rev-vdW-DF2": 4.91, "RPBE": 5.09}, "barrier_from_below_eV": {"r²SCAN+rVV10": 3.37, "HSE06+rVV10": 3.29, "rev-vdW-DF2": 3.08, "RPBE": 3.43}, "binding_energy_eV": {"r²SCAN+rVV10": 6.13, "HSE06+rVV10": 6.39, "rev-vdW-DF2": 5.81, "RPBE": 5.06}, "top_over_the_free_atom_eV": {"r²SCAN+rVV10": -1.11, "HSE06+rVV10": -1.58, "rev-vdW-DF2": -0.9, "RPBE": 0.03}, "deepest_minimum_over_the_solid_metal_eV": {"r²SCAN+rVV10": -1.79}, "top_over_the_solid_metal_eV": {"r²SCAN+rVV10": 3.23}, "deepest_minimum_over_an_adatom_on_the_perfect_sheet_eV": {"r²SCAN+rVV10": -3.49, "HSE06+rVV10": -3.8, "rev-vdW-DF2": -3.28, "RPBE": -3.27}, "top_over_an_adatom_on_the_perfect_sheet_eV": {"r²SCAN+rVV10": 1.53, "HSE06+rVV10": 1.01, "rev-vdW-DF2": 1.63, "RPBE": 1.83}}, "agreement": {"barrier_from_above": "The 4 functionals span 0.28 eV (6% of r²SCAN+rVV10's value), and agree on the sign.", "binding_energy": "The 4 functionals span 1.33 eV (22% of r²SCAN+rVV10's value), and agree on the sign.", "top_over_the_free_atom": "The 4 functionals span 1.61 eV (145% of r²SCAN+rVV10's value), and differ in sign."}, "rates": {"about": "log₁₀ of the passages a second of an atom at the upper landing, by Arrhenius's law with an assumed, and not calculated, attempt frequency of 10¹³ per second. It leaves out getting away on the far side, and the atom's leaving by easier ways.", "at_100_C": {"r²SCAN+rVV10": -54.8, "HSE06+rVV10": -52.0, "rev-vdW-DF2": -53.3, "RPBE": -55.7, "spread_in_decades": 3.8}, "at_400_C": {"r²SCAN+rVV10": -24.6, "HSE06+rVV10": -23.0, "rev-vdW-DF2": -23.8, "RPBE": -25.1, "spread_in_decades": 2.1}}, "landing_from_above": {"height_A": 2.3, "nearest_neighbours_A": {"S": [2.89, 2.96, 2.97, 3.08, 3.11], "Mo": [2.9, 2.9, 3.08]}, "guest_hirshfeld_moment_muB": 0.2, "guest_bader_charge_e": 1.63, "largest_move_of_a_sheet_atom_A": 0.16, "cell_moment_muB": {"r²SCAN+rVV10": 1.0, "HSE06+rVV10": 1.0, "rev-vdW-DF2": 1.0, "RPBE": 1.0}, "highest_filled_and_lowest_empty_level_from_the_upper_vacuum_eV": {"r²SCAN+rVV10": [-5.11, -4.46], "HSE06+rVV10": [-5.4, -4.29]}}, "landing_from_below": {"height_A": -3.0, "nearest_neighbours_A": {"S": [2.48, 2.48, 2.48], "Mo": [3.33, 3.35, 3.35]}, "guest_hirshfeld_moment_muB": 0.0, "guest_bader_charge_e": 1.82, "sheet_bonds_opened": ["Mo–S from 2.52 to 4.06 Å"], "sheet_bonds_made": ["Mo–S from 3.68 to 2.41 Å"], "largest_move_of_a_sheet_atom_A": 1.52, "cell_moment_muB": {"r²SCAN+rVV10": 1.0, "HSE06+rVV10": 1.0, "rev-vdW-DF2": 1.0, "RPBE": 1.0}, "highest_filled_and_lowest_empty_level_from_the_upper_vacuum_eV": {"r²SCAN+rVV10": [-5.69, -5.06], "HSE06+rVV10": [-6.03, -4.9]}}, "top_of_the_path": {"height_A": -0.03, "nearest_neighbours_A": {"S": [2.56, 2.57, 2.64, 2.67], "Mo": [2.74, 2.8, 2.94, 3.04, 3.46]}, "guest_hirshfeld_moment_muB": 0.1, "guest_bader_charge_e": 1.61, "sheet_bonds_opened": ["Mo–S from 2.35 to 5.04 Å", "Mo–S from 2.37 to 3.99 Å"], "sheet_bonds_made": ["Mo–S from 3.99 to 2.56 Å"], "largest_move_of_a_sheet_atom_A": 2.34, "cell_moment_muB": {"r²SCAN+rVV10": 1.0, "HSE06+rVV10": 1.0, "rev-vdW-DF2": 1.0, "RPBE": 1.0}, "highest_filled_and_lowest_empty_level_from_the_upper_vacuum_eV": {"r²SCAN+rVV10": [-5.47, -5.06], "HSE06+rVV10": [-5.79, -4.9]}, "energy_of_bending_the_sheet_alone_eV": 6.57}, "lower_minimum_away_from_the_opening": {"under_the_deepest_that_counts_eV": 0.23, "height_A": 2.41, "from_the_axis_A": 3.24, "nearest_neighbours_A": {"S": [2.55, 2.79, 2.8, 3.06, 3.07], "Mo": [2.85, 3.18, 3.19]}, "sheet_bonds_opened": ["Mo–S from 2.52 to 4.29 Å"], "sheet_bonds_made": ["Mo–S from 3.68 to 2.41 Å"]}, "path": {"about": "From above to below, in r²SCAN+rVV10, without the finer mesh. Energies count from the landing from above, and the images' include the smearing's entropy.", "steps": [{"minimum_eV": 0.0, "height_A": 2.3, "nearest_neighbours_A": {"S": [2.89, 2.96, 2.97, 3.08, 3.11], "Mo": [2.9, 2.9, 3.08]}}, {"hop": "climbed", "top_eV": 5.0, "images_height_A": [2.3, 1.64, 1.28, -0.03, -1.36, -2.27, -3.14, -3.16, -2.99], "images_eV": [0.0, 3.09, 4.9, 5.0, 4.25, 3.79, 2.26, 2.4, 1.9], "images_cell_moment_muB": [1.0, 1.0, 1.0, 1.0, 1.0, 1.0, 1.0, 1.0, 1.0], "its_dips_relaxed": [{"minimum_eV": 2.25, "height_A": -3.14, "nearest_neighbours_A": {"S": [2.49, 2.51, 2.51], "Mo": [3.13]}}]}, {"minimum_eV": 1.9, "height_A": -2.99, "nearest_neighbours_A": {"S": [2.46, 2.46, 2.5], "Mo": [3.36, 3.36, 3.43]}}, {"hop": "not climbed, as it looked far lower than the highest"}, {"minimum_eV": 1.63, "height_A": -3.0, "nearest_neighbours_A": {"S": [2.48, 2.48, 2.48], "Mo": [3.33, 3.35, 3.35]}}], "crosses_this_far_from_the_axis_A": 1.0, "higher_paths_tops_eV": [5.1]}, "structures": {"about": "Cartesian positions in Å, from r²SCAN+rVV10, of the guest and of 24 of the sheet's atoms about its way.", "cell": [[14.276, 8.242, 0.0], [-14.276, 8.242, 0.0], [0.0, 0.0, 17.0]], "empty": ["Mo 2.29 -0.49 -0.14", "S 3.82 -1.36 1.50", "S 3.97 -1.36 -1.61", "S -3.85 1.38 1.53", "S -3.96 1.39 -1.58", "Mo -0.72 -0.41 -0.17", "S 0.77 -1.40 -1.71", "Mo -2.32 2.27 -0.09", "S -0.82 1.36 -1.71", "S -2.33 4.05 1.52", "S -2.41 4.12 -1.60", "Mo 0.72 2.22 -0.14", "S 2.13 1.23 1.49", "S 2.38 1.37 -1.64", "S 0.73 3.99 1.50", "S 0.81 4.11 -1.61", "Mo 3.91 2.26 0.03", "Mo -2.32 -3.16 -0.01", "S -0.73 -4.03 1.53", "S -0.78 -4.13 -1.58", "Mo 0.80 -3.15 -0.09", "Mo -3.89 -0.43 -0.01", "S -2.17 -1.25 1.49", "S -2.34 -1.35 -1.62"], "landing_from_above": ["Y -0.79 1.55 2.08", "Mo 2.30 -0.48 -0.17", "S 3.82 -1.36 1.49", "S 4.00 -1.37 -1.61", "S -3.81 1.38 1.50", "S -4.04 1.33 -1.64", "Mo -0.74 -0.44 -0.27", "S 0.81 -1.40 -1.77", "Mo -2.39 2.29 -0.23", "S -0.81 1.37 -1.80", "S -2.32 4.01 1.49", "S -2.40 4.20 -1.65", "Mo 0.80 2.20 -0.26", "S 2.10 1.22 1.50", "S 2.47 1.34 -1.68", "S 0.71 3.94 1.47", "S 0.80 4.17 -1.64", "Mo 3.92 2.25 0.04", "Mo -2.32 -3.14 0.00", "S -0.72 -4.00 1.54", "S -0.79 -4.12 -1.57", "Mo 0.80 -3.13 -0.10", "Mo -3.91 -0.45 -0.03", "S -2.14 -1.20 1.51", "S -2.40 -1.38 -1.66"], "landing_from_below": ["Y 0.81 0.47 -3.16", "Mo 2.26 -0.37 -0.26", "S 3.77 -1.24 1.43", "S 4.03 -1.39 -1.64", "S -3.86 1.39 1.54", "S -4.05 1.39 -1.59", "Mo -0.62 -0.36 -0.26", "S 0.82 -1.54 -1.71", "Mo -2.43 2.35 -0.13", "S -0.93 1.48 -1.71", "S -2.32 4.06 1.54", "S -2.41 4.22 -1.59", "Mo 0.81 2.14 -0.26", "S 0.82 0.47 1.50", "S 2.55 1.47 -1.70", "S 0.81 3.89 1.43", "S 0.81 4.18 -1.64", "Mo 4.05 2.34 -0.12", "Mo -2.32 -3.17 -0.01", "S -0.73 -4.04 1.54", "S -0.82 -4.20 -1.59", "Mo 0.82 -3.28 -0.13", "Mo -3.91 -0.42 -0.01", "S -2.14 -1.24 1.42", "S -2.40 -1.38 -1.63"], "top_of_the_path": ["Y -1.01 0.18 0.06", "Mo 2.41 -0.42 0.02", "S 3.88 -1.37 1.61", "S 3.95 -1.35 -1.54", "S -3.77 1.46 1.42", "S -4.06 1.37 -1.66", "Mo 0.24 -1.87 1.39", "S 0.66 -1.43 -1.06", "Mo -2.45 2.55 -0.34", "S -0.83 1.75 -1.95", "S -2.35 4.16 1.39", "S -2.48 4.36 -1.79", "Mo 0.78 2.49 -0.30", "S 2.11 1.43 1.47", "S 2.40 1.39 -1.64", "S 0.70 4.14 1.40", "S 0.85 4.32 -1.76", "Mo 3.91 2.30 0.00", "Mo -2.38 -3.26 0.04", "S -0.79 -4.20 1.59", "S -0.93 -4.23 -1.65", "Mo 0.82 -3.59 -0.20", "Mo -3.98 -0.44 -0.01", "S -2.19 -1.48 1.73", "S -2.44 -1.42 -1.54"]}, "notes_on_the_results": {"doubts": ["The top is a crossing of two electronic states, and not a smooth saddle. Other functionals would put that crossing elsewhere, so their single points there are probably too low."]}, "run_times": ["relaxation with r²SCAN+rVV10 in our DFT code (3 atoms): 6 s on 8 vCPUs (AMD EPYC).", "starting structures, relaxed by the learned potential PET-MAD-S 1.6 (79 atoms): 52 s on 4 vCPUs (AMD EPYC).", "r²SCAN+rVV10 relaxations in our DFT code, with searches for lower electronic states, 31 runs (79 to 80 atoms): 93 to 1,183 s each on 16 vCPUs (AMD EPYC, AMD EPYC 9755, Intel Xeon).", "a search for resting places and paths, by the learned potential PET-MAD-S 1.6 (80 atoms): 1,647 s on 8 vCPUs (Intel Xeon).", "r²SCAN+rVV10 climbing elastic band in our DFT code, with a search for lower electronic states at its top, 3 runs (80 atoms): 1,598 to 4,835 s each on 16 vCPUs (AMD EPYC, Intel Xeon).", "single points in our DFT code, with searches for lower electronic states, by r²SCAN+rVV10, rev-vdW-DF2, RPBE, 5 runs (1 to 80 atoms): 77 to 2,046 s each on 16 vCPUs (AMD EPYC, Intel Xeon).", "HSE06+rVV10 single point in our DFT code, started from r²SCAN+rVV10's, with searches for lower electronic states, 3 runs (80 atoms): 1,211 to 1,770 s each on 16 vCPUs (AMD EPYC, Intel Xeon).", "single points in our DFT code, with searches for lower electronic states, by r²SCAN+rVV10 (79 atoms): 1,010 s on 16 vCPUs (Intel Xeon).", "HSE06+rVV10 single point in our DFT code, started from r²SCAN+rVV10's, with searches for lower electronic states, 2 runs (1 to 79 atoms): 18 to 31 s each on one H200.", "r²SCAN+rVV10 relaxation of the solid metal in our DFT code (2 atoms): 39 s on 8 vCPUs (AMD EPYC)."]}